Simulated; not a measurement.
{"formula": "Ba2MgAu", "space_group": "P4/mmm", "property": "electric field gradients and quadrupole couplings", "method": {"name": "r²SCAN", "program": "dft", "known_error": "These runs use's own PAW data, which differ from the ground state's."}, "notes": ["The gradients are for atoms at rest. Vzz is the tensor's principal value of largest size. A coupling is the size of eQVzz/h, for the isotope's tabulated quadrupole moment Q (Stone, IAEA, INDC(NDS)-0833, 2021).", "Spin–orbit coupling is left out, which can move the gradients at and beside Au. In our tests it moved some heavy elements' by next to nothing, and Bi's in Bi₂Se₃ by over half."], "caution": "Some of these results are doubtful; see the notes after them.", "values": {"sites": {"Ba": {"Vzz_1e21_V_per_m2": 0.07, "asymmetry": 0.0, "isotope": "137Ba", "quadrupole_coupling_size_MHz": 0.41, "highest_NQR_line_MHz": 0.205}, "Mg": {"Vzz_1e21_V_per_m2": -0.03}, "Au": {"Vzz_1e21_V_per_m2": -7.26, "asymmetry": 0.0, "Vzz_axis": "along c", "isotope": "197Au", "quadrupole_coupling_size_MHz": 96.0, "highest_NQR_line_MHz": 48.0}}}, "structure": {"cell": {"a": 4.067, "c": 8.813}, "sites": [["Ba", "2g", 0, 0, 0.2832], ["Mg", "1c", 0.5, 0.5, 0], ["Au", "1d", 0.5, 0.5, 0.5]], "relaxed_in": "r²SCAN", "starting_structure": "a calculated one from the Alexandria database"}, "ground_state": {"method": "r²SCAN", "program": "dft", "energy_above_hull_meV_per_atom": 69, "magnetic_order": "none"}, "notes_on_the_results": {"notes": ["By Löwdin's projections in the DFT code, Au's d orbitals hold 9.72 electrons, and dxy + dx²−y² − (dxz + dyz)/2 − dz² is 0.00, with z along the axis of Vzz. These counts move charge from anions to cations, so they compare only between sites with like neighbours, and to about 0.03 electron. A positive imbalance makes Vzz more positive, but uneven p orbitals, which aren't counted, often outweigh it.", "The gradient at Au is less sure than the known error says. Those of linear gold(I) were 11 to 38% too small, and those of square-planar gold(III) up to 1.9 mm/s off, most of all where the measured one is near zero.", "At Ba and Mg, a coarser mesh of k-points may change the gradient by up to a quarter, or by 0.04 × 10²¹ V/m² where it is small.", "At Mg the asymmetry comes out as 0.00, and 25Mg's coupling and highest NQR line as 0.128 and 0.038 MHz. Only Vzz is given as a value, and it shows only that the gradient is near zero, since in a metal so small a one may be mostly the k-mesh's noise.", "The remaining notes are on the crystal's structure and ground state.", "Another structure of this formula, one from Alexandria in space group R3m, lies 26 meV per atom below the crystal."]}, "run_times": {"this_property": ["r²SCAN single point with electric field gradients (4 atoms, 7,056 k-points): 2.0 min on 4 vCPUs (Intel Xeon).", "r²SCAN single point with electric field gradients on a coarser k-mesh as a check (4 atoms, 2,700 k-points): 24 s on 4 vCPUs (Intel Xeon).", "r²SCAN single point (4 atoms, 1,440 k-points): 33 s on 4 vCPUs (Intel Xeon).", "Together these used 12 vCPU-minutes."]}}